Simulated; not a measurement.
{"formula": "CaNiTa2N4", "space_group": "Cmcm", "property": "band gap", "method": {"name": "HSE06, without phonons or spin–orbit coupling, but for the values that name the coupling", "program": "dft", "known_error": "In our tests HSE06 closed several narrow gaps, of up to 0.3 eV, and an optical one of 0.75 eV. A zero can also be false where the real crystal has a lower symmetry."}, "notes": ["The calculation keeps the crystal's symmetry, so it could miss a gap that needs orbitals or charges to order, or atoms to pair."], "values": {"band_gap_eV": 0.0, "band_gap_with_spin_orbit_eV": 0.0}, "structure": {"cell": {"a": 3.127, "b": 10.517, "c": 10.811}, "sites": [["Ca", "4c", 0, 0.1089, 0.25], ["Ni", "4c", 0, 0.8387, 0.25], ["Ta", "8f", 0, 0.3686, 0.0615], ["N", "4a", 0, 0, 0], ["N", "4c", 0, 0.4453, 0.25], ["N", "8f", 0, 0.2678, 0.6051]], "relaxed_in": "r²SCAN", "starting_structure": "a calculated one from the Alexandria database"}, "ground_state": {"method": "r²SCAN", "program": "dft", "energy_above_hull_meV_per_atom": 119, "band_gap_eV": 0.0, "band_gap_with_spin_orbit_eV": 0.0, "magnetic_order": "none"}, "notes_on_the_results": {"notes": ["The valence and conduction bands overlap, by at least 0.16 eV.", "When HSE06 is made self-consistent with spin–orbit coupling, any gap is still under 0.05 eV."]}, "run_times": {"this_property": ["HSE06 single point with band energies (16 atoms, 96 k-points, bands at 11 k-points): 83 s on 16 vCPUs (Intel Xeon).", "HSE06 single point (16 atoms, 96 k-points): 27 s on 16 vCPUs (AMD EPYC).", "HSE06+SOC single point with band energies (16 atoms, 96 k-points, bands at 3 k-points): 2.8 min on 32 vCPUs (AMD EPYC).", "Together these used 2.0 vCPU-hours."]}}